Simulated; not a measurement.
{"property": "how strain changes a point defect's energies", "host": "B20 CoSi", "formula": "CoSi", "defect": "Ge on a site of Co", "symbol": "Ge_Co", "method": "Plane-wave PAW DFT, in a supercell of 128 sites with 4×4×4 k-points, Methfessel–Paxton smearing of 0.2 eV and the defect's own symmetry, at 0 K and without vibrations, dispersion or spin–orbit coupling. It started on that site and was rattled and relaxed, and no other site was searched. PBEsol relaxed the atoms to 0.005 eV/Å without strain, and to 0.01 at each strain of the series. r²SCAN and RPBE each moved the atoms again, without strain. Each method has its own lattice and elastic constants, and its cutoff's middle is 390 eV in PBEsol, 570 eV in r²SCAN and 390 eV in RPBE. Each relaxed cell was searched for lower electronic states of that symmetry. A strained one starts from the unstrained structure and magnetic order, so another form may come lower under strain. Dipoles come from the stress less the perfect supercell's, averaged over the defect's own symmetry.", "known_error": "On about 4×4×4 k-points the main method (PBEsol, or RPBE in Fe, Co and Ni) missed 63 measured volumes of solutes and vacancies in elemental metals by just over 25% of their mean size on average, with every clear sign right, which narrowly fails a mark that was set beforehand. It was worst in iron and for both vacancies that were checked, whose contractions came out about twice the measured ones. No compound was checked. The series' departures from straight lines depend on the k-mesh, and are unsure.", "definitions": "Strain and stress are positive in tension. The conventional cell's a lies along x and its b in the plane of x and y, and tensors are listed as xx, yy, zz, yz, xz and xy. The elastic dipole is minus the formation energy's slope in the strain, with the atoms' chemical potentials fixed. The relaxation volume is that energy's slope in the pressure, where 1 Å³ is 6.24 meV/GPa. It's the crystal's change of volume at a fixed number of sites. An atom's listed neighbours are only its nearest, and may leave out bonds that are over about a tenth longer. Under biaxial strain the crystal is a film on the named plane with a free face, and under uniaxial stress a bar along the named direction with free sides, both by linear elasticity.", "notes": [], "host_crystal": {"space_group": "P2_13", "a_b_c_Å": {"PBEsol": [4.385, 4.385, 4.385], "r²SCAN": [4.382, 4.382, 4.382], "RPBE": [4.458, 4.458, 4.458]}, "volume_per_atom_Å3": {"PBEsol": 10.54, "r²SCAN": 10.52, "RPBE": 11.08}, "bulk_modulus_GPa": {"PBEsol": 241, "r²SCAN": 246, "RPBE": 208}, "elastic_constants_in_PBEsol_GPa": {"C11": 406, "C12": 159, "C44": 131}}, "structure_in_PBEsol": {"point_group_within_0.04_Å": "3", "in_words": "One Ge has 7 Si at 2.48 to 2.57 Å and 6 Co at 2.55 to 2.65 Å, and lies on a site of Co, which in the perfect crystal has 7 neighbours at a mean 2.35 Å.", "nearest_atoms_Å": ["Ge 0.00 0.00 0.00", "Si -1.43 -1.43 -1.43", "Si 0.02 0.87 -2.36", "Si 0.87 -2.36 0.02", "Si -2.36 0.02 0.87", "Co 2.06 0.86 -1.24", "Co 0.86 -1.24 2.06", "Co -1.24 2.06 0.86", "Si 2.40 0.01 0.92", "Si 0.01 0.92 2.40", "Si 0.92 2.40 0.01", "Co 0.83 -1.30 -2.15", "Co -2.15 0.83 -1.30", "Co -1.30 -2.15 0.83"]}, "Bader_charges_and_volumes_in_PBEsol": "Ge +0.03 e and 12.5 Å³; the perfect host's Co -0.54 e and 11.1 Å³; the perfect host's Si +0.54 e and 10.0 Å³", "elastic_dipole_eV": {"PBEsol": [12.7, 12.7, 12.7, 1.2, 1.2, 1.2], "r²SCAN": [13.0, 13.0, 13.0, 1.2, 1.2, 1.2], "RPBE": [11.7, 11.7, 11.7, 1.1, 1.1, 1.1]}, "relaxation_volume_Å3": {"PBEsol": 8.4, "r²SCAN": 8.4, "RPBE": 9.0}, "slopes_of_the_formation_energy": {"meV_per_%_of_biaxial_strain": {"(0 0 1)": {"PBEsol": -154, "r²SCAN": -160, "RPBE": -141}}, "meV_per_%_of_strain_under_uniaxial_stress": {"[1 0 0]": {"PBEsol": -55, "r²SCAN": -58, "RPBE": -51}}}, "agreement_of_the_methods": "Each of the defect's volumes and slopes has 3 methods. Of the 3 that aren't close to zero, they agree on every sign, and their range is a median 12% of the largest size.", "series_in_PBEsol": {"hydrostatic_pressure": {"volume_change_%": [-1.5, 0.0, 1.5], "pressure_GPa": [3.76, 0.0, -3.48], "defect": {"change_in_formation_energy_meV": [193, 0, -188], "mean_distance_from_Ge_to_its_7_nearest_Si_Å": [2.518, 2.533, 2.548]}}, "biaxial_strain_on_(0 0 1)": {"strain_%": [-2.0, -1.0, 0.0, 1.0, 2.0], "stress_GPa": [-9.63, -4.6, 0.0, 4.21, 8.05], "volume_change_per_unit_strain": 1.22, "defect": {"change_in_formation_energy_meV": [298, 152, 0, -156, -313], "mean_distance_from_Ge_to_its_7_nearest_Si_Å": [2.509, 2.521, 2.533, 2.546, 2.558]}}, "uniaxial_stress_along_[1 0 0]": {"strain_%": [-1.0, 0.0, 1.0], "stress_GPa": [-3.31, 0.0, 3.02], "volume_change_per_unit_strain": 0.44, "defect": {"change_in_formation_energy_meV": [54, 0, -57], "mean_distance_from_Ge_to_its_7_nearest_Si_Å": [2.529, 2.533, 2.538]}}}, "run_times": ["PBEsol relaxation, in the DFT code (128 atoms): 65 s on 32 vCPUs (AMD EPYC).", "PBEsol relaxation and search for lower states of the perfect supercell, in the DFT code (128 atoms): 75 s on 32 vCPUs (AMD EPYC).", "PBEsol relaxation and search for lower states, in the DFT code (128 atoms): 314 s on 32 vCPUs (Intel Xeon).", "PBEsol relaxations and searches for lower states under strain of the perfect supercell, in the DFT code, 3 runs (128 atoms): 165 to 366 s each on 32 vCPUs (AMD EPYC).", "PBEsol relaxations and searches for lower states under strain, in the DFT code, 3 runs (128 atoms): 441 to 1,620 s each on 32 vCPUs (AMD EPYC, Intel Xeon).", "r²SCAN relaxation and search for lower states of the perfect supercell, in the DFT code (128 atoms): 139 s on 32 vCPUs (AMD EPYC).", "r²SCAN relaxation and search for lower states, in the DFT code (128 atoms): 750 s on 32 vCPUs (Intel Xeon).", "RPBE relaxation and search for lower states of the perfect supercell, in the DFT code (128 atoms): 73 s on 32 vCPUs (AMD EPYC).", "RPBE relaxation and search for lower states, in the DFT code (128 atoms): 189 s on 32 vCPUs (AMD EPYC)."]}